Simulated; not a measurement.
{"formula": "K3AlAs2", "space_group": "P-1", "property": "point defect", "of": {"defect": "V on Al's site", "site": ["Al", "2i", 0.1683, 0.1109, 0.5098]}, "method": {"name": "HSE06 supercell at one k-point, with the atoms held where r²SCAN+rVV10 left them after a search in PBEsol, and corrected for its size", "program": "VASP 6.6.1, with our DFT code for the band gap and the permittivities, and pydefect 0.10.1 for the correction", "known_error": "Twelve levels of V to Ni in five semiconductors, none an oxide or halide, lay 0.2 eV too near the valence band on average and up to 0.75."}, "notes": ["Charges from +2 to −2 were calculated, in a supercell of 96 atoms whose images lie 12.6 Å apart. There, at one mean-value k-point, away from Γ, VASP relaxed 29 defect structures with PBEsol, and then, with r²SCAN+rVV10, the best at each charge that the defect held. A relaxation stops, often at its first step in the second functional, once it is predicted to gain under 4 meV more in the first or 8 meV in the second, and that gain is counted. One that runs out of steps may have up to 50 meV left. The size correction (after Kumagai and Oba) uses a static permittivity of 9.0 to 13.5 by axis. Of three sites it is on the one that is lowest at a charge of +2, by 0.16 and 1.65 eV in PBEsol. Its other charges were started only there, and on another site its levels may differ. Of the four sites that Al has, only three were calculated.", "Only the nearest neighbours are listed, so longer bonds may be left out."], "caution": "Some of these results are doubtful; see the notes after them.", "values": {"host_band_gap_eV": 1.16, "stable_charges": [2, 1, 0], "transition_levels": [{"charges": "+2/+1", "above_valence_band_eV": 0.06, "below_conduction_band_eV": 1.1}, {"charges": "+1/0", "above_valence_band_eV": 0.63, "below_conduction_band_eV": 0.53}]}, "structure": {"cell": {"a": 8.983, "b": 12.05, "c": 15.443, "alpha": 96.96, "beta": 106.77, "gamma": 108}, "sites": [["K", "2i", 0.0122, 0.2611, 0.317], ["K", "2i", 0.0182, 0.101, 0.6941], ["K", "2i", 0.0698, 0.3923, 0.5897], ["K", "2i", 0.1531, 0.5812, 0.9757], ["K", "2i", 0.1701, 0.0747, 0.1562], ["K", "2i", 0.2157, 0.5809, 0.257], ["K", "2i", 0.3061, 0.8743, 0.9796], ["K", "2i", 0.3323, 0.7443, 0.6179], ["K", "2i", 0.3847, 0.3994, 0.8519], ["K", "2i", 0.3994, 0.8793, 0.4155], ["K", "2i", 0.4198, 0.0698, 0.7543], ["K", "2i", 0.4643, 0.4178, 0.3086], ["Al", "2i", 0.0867, 0.2318, 0.9468], ["Al", "2i", 0.1683, 0.1109, 0.5098], ["Al", "2i", 0.4173, 0.3559, 0.5088], ["Al", "2i", 0.4287, 0.2815, 0.0771], ["As", "2i", 0.1337, 0.9061, 0.54], ["As", "2i", 0.172, 0.7942, 0.1586], ["As", "2i", 0.2269, 0.373, 0.0948], ["As", "2i", 0.2775, 0.1284, 0.9315], ["As", "2i", 0.2852, 0.5112, 0.4614], ["As", "2i", 0.3023, 0.6635, 0.8147], ["As", "2i", 0.3071, 0.1582, 0.3916], ["As", "2i", 0.3661, 0.2797, 0.646]], "relaxed_in": "r²SCAN+rVV10", "starting_structure": "a measured one from the Crystallography Open Database"}, "ground_state": {"method": "r²SCAN+rVV10", "program": "our DFT code", "energy_above_hull_meV_per_atom": 0, "magnetic_order": "none"}, "notes_on_the_results": {"notes": ["VASP then ran HSE06 on three of the defect's structures and on the perfect cell, with the atoms held. Those are the states that were stable in r²SCAN or might become so, with any other spin that lay lowest in PBEsol but that neither of the two could hold, and the hybrid hasn't tested any other charge. The valence-band top is the perfect cell's highest level, moved by r²SCAN's step from its k-point to the true top, and the gap of 1.2 eV is HSE06's by our DFT code.", "As the Fermi level rises through the gap, the defect's charge goes from +2 to +1, then 0. (+2/+1) lies 0.06 eV above the valence-band top and 1.10 eV below the conduction-band bottom. (+1/0) lies 0.63 eV above the valence-band top and 0.53 eV below the conduction-band bottom. No negative state was found to be stable in the gap.", "Counting from the valence-band top, the study from r²SCAN+rVV10's energies, in the same gap, has (+2/+1) at 0.34 eV; (+1/0) at 0.88 eV.", "At a charge of +2, it has 4 As at 2.37 to 2.40 Å, where Al had 4 As at 2.52 Å. At a charge of +1, with one unpaired electron and 82% of the atoms' spin on one V, it has 4 As at 2.45 Å, where Al had 4 As at 2.52 Å. At a charge of 0, with two unpaired electrons and 92% of the atoms' spin on one V, it has 4 As at 2.53 Å, where Al had 4 As at 2.52 Å.", "At a charge of −2 at least one starting structure didn't settle, or rearranged the whole cell, and is left out. Where V has a partly filled d or f shell, its levels are less sure, since its structures and spins come from semilocal functionals, and a hybrid too can misplace such a shell. That near the valence-band top, and at so high a charge, (+2/+1) may not lie in the gap at all, given the error of the correction for the cell's size.", "Another form of this crystal is 3 meV per atom lower, so this one may be unstable to a distortion that this supercell can't hold.", "The remaining notes are on the crystal's structure and ground state.", "At its size, the gap in r²SCAN+rVV10 is typically 20 to 40% too narrow, by our tests, and can be under half the real one."]}, "run_times": {"this_property": ["Our DFT code, r²SCAN single point, 2 runs (48 atoms): 19 s (8 k-points) and 29 s (30 k-points) on 16 vCPUs.", "Our DFT code, r²SCAN single point with band energies, 3 runs (48 atoms, 18 k-points): from 20 s (bands at 7 k-points) to 2.4 min (bands at 94 k-points) on 16 vCPUs, summing to 3.6 min.", "Our DFT code, HSE06 single point (48 atoms, 4 k-points): 14 min on 32 vCPUs (Intel Xeon).", "Our DFT code, r²SCAN DFPT Γ-point phonons, permittivity and Born charges with their ground state (48 atoms, 18 k-points, further k-points of its own for the field's response): 93 min on 16 vCPUs (Intel Xeon).", "pydefect, finite-size charge corrections, 27 runs: 2 to 3 s each on 4 vCPUs, summing to 61 s.", "Its runs, timed or not, include those on the perfect crystal, and the semilocal search for the defect's structures."]}}